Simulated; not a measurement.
{"material": "amorphous SiO₂/largely crystalline HfO₂ with an oxide layer of 75% Ra and 25% Y", "family": "dipole layers between amorphous silica and largely crystalline hafnia", "design": {"dopant": "Ra", "codopant": "Y", "share": 25}, "added_cations_1e14_per_cm2": {"Ra": 5.44, "Y": 1.81}, "method": "Learned potentials made this structure. NEP89 quenched the two films, and PET-MAD relaxed them, and then, with every mass set to 25 u, melted the middle of the stack at 5000 K, held it at 3200 K for 4.5 ps, cooled it to 1400 K in 9 ps and then to 100 K, and relaxed it. r²SCAN at 500 eV (PAW, Γ point, dipole correction) then relaxed it for up to 12 steps, towards 0.12 eV/Å. Atoms tagged 0 stayed where the potentials put them, and those tagged 2 moved as one body. The undoped stacks' and crystalline oxides' values were calculated beforehand in the DFT code, with the same PAW files. A threshold shift is the vacuum step of a blank, which is the same stack with a layer of HfO₂, less this stack's.", "check_against_measurements": "This method missed its check: for six elements, differences between mean shifts were 0.32 V off, where 0.25 was allowed and predicting no change gives 0.44. That supports a large change's direction, and not its size. The other quantities are unchecked. No measured shift was compared for Ra. Measured with Y alone, in other stacks: −0.14 V for 0.1 nm of its oxide, and −0.22 V for 0.7 nm (Zheng et al., IEEE Transactions on Electron Devices, 2022).", "limits": "There is no silicon channel, gate metal or fixed charge, and the layer was put at the interface by hand. The potentials have no explicit long-range electrostatics. PET-MAD's energies favour large dipoles more than r²SCAN's do, so it probably exaggerates differences between layers. The slab's free faces can set its gap. The melt's height is fixed by an assumed volume for each oxide, which the added thickness mostly repeats.", "note": "This is one small glass. Its step scatters from glass to glass by 0.6 to 1.2 V, depending on the layer, so only the mean of many is a prediction. A state's shares are as the DFT code divides it among the atoms, and another division would give other shares.", "zero_of_the_shifts": "The blank only adds HfO₂ to HfO₂, which should shift nothing, yet its vacuum step lies 0.26 ± 0.05 V from that of the stack with no layer, for an unknown cause. So the zero of these shifts is unsure by about that much, and those from the blank were mostly more negative than the measured ones.", "threshold_shift_of_all_cells_V": {"mean": -0.952, "standard_error": 0.089, "cells": 128, "mean_from_the_stack_with_no_layer": -0.687}, "r2SCAN": {"vacuum_step_hafnia_less_silica_eV": -0.115, "slab_gap_eV": 3.739, "highest_filled_state_shares": {"O": 0.94, "Si": 0.0, "Hf": 0.03, "Ra": 0.02, "Y": 0.01}, "lowest_empty_state_shares": {"O": 0.64, "Si": 0.12, "Hf": 0.12, "Ra": 0.08, "Y": 0.04}, "threshold_shift_V": -2.271, "largest_force_left_eV_per_angstrom": 0.06, "dopants": {"Ra": {"effective_coordination_number": 6.42, "oxygen_bond_angstrom": 2.845, "share_of_its_oxygens_on_Si": 0.29, "share_of_its_oxygens_on_Hf": 0.77}, "Y": {"effective_coordination_number": 5.42, "oxygen_bond_angstrom": 2.234, "share_of_its_oxygens_on_Si": 0.33, "share_of_its_oxygens_on_Hf": 0.67}}, "Si_O_Si_bridges": 44, "oxygens_on_one_Si": 8, "O_O_bonds": 0}, "structure_from_the_learned_potentials": {"cell_angstrom": [10.5, 10.5, 30.0], "elements": "O Si Si Si O O O Si O O O Si Si O Si O Si Si Si O Si O O Si O O O Si Si O O O O O Si O O Si O O Si O O O O Si O O Si O O O O Si O Si O O O Si Si O O Si O O O O O O O O Hf O O Hf O O O O Hf O O Hf Hf O Hf O O O Hf O Hf O O O O O Hf O Hf O O O Hf O O Hf O O Hf Hf O O Hf O O O O Hf Hf O O O O Hf O Hf O O Hf O O O Hf O O O Hf O Hf O O Hf O Ra Ra Ra Y O Ra O O Ra O O O O Ra O Y", "tags": "11100011111001000110111001011001110001011000001100101011000001110010000121212211121221122211111221212111221211112122221122111122221211222222112111111111111111111", "positions_angstrom": [[0.123, 5.265, 12.842], [10.049, 4.285, 11.714], [6.693, 6.992, 9.24], [1.159, 3.825, 6.144], [6.919, 7.622, 6.16], [6.469, 1.469, 6.381], [8.466, 4.665, 11.814], [7.407, 4.341, 10.62], [10.104, 0.312, 13.184], [8.031, 1.069, 11.644], [2.726, 0.958, 13.136], [8.874, 3.632, 6.469], [10.361, 4.846, 8.644], [5.282, 1.249, 12.957], [3.841, 4.795, 5.948], [1.033, 4.197, 7.73], [7.846, 0.888, 7.058], [8.274, 1.441, 9.97], [4.211, 10.256, 10.333], [4.77, 3.497, 5.549], [4.48, 4.446, 11.436], [9.836, 1.178, 9.904], [9.571, 8.386, 12.304], [8.081, 8.376, 7.043], [1.217, 0.791, 8.38], [6.027, 4.022, 11.359], [1.856, 8.238, 7.561], [2.924, 9.765, 13.199], [0.394, 0.019, 9.531], [8.982, 2.022, 6.763], [10.392, 9.069, 9.013], [4.379, 5.96, 12.03], [5.996, 7.454, 10.603], [2.174, 8.731, 20.76], [2.26, 1.358, 7.278], [3.602, 4.779, 7.547], [3.718, 9.927, 8.771], [9.208, 1.604, 12.805], [2.317, 4.683, 5.355], [7.879, 2.991, 9.882], [3.898, 1.707, 12.272], [7.567, 8.204, 8.603], [1.594, 2.268, 6.129], [10.159, 4.002, 5.518], [4.715, 6.122, 5.626], [6.066, 3.047, 6.432], [10.468, 4.304, 10.162], [5.8, 10.181, 10.603], [0.318, 7.854, 8.037], [0.245, 6.421, 8.81], [0.914, 10.101, 11.016], [8.157, 9.908, 6.502], [1.451, 9.046, 13.293], [4.162, 3.597, 8.489], [10.205, 2.721, 12.159], [5.671, 7.026, 12.118], [7.372, 3.883, 5.907], [3.384, 2.216, 8.09], [7.768, 0.681, 8.644], [3.17, 9.232, 7.395], [5.41, 7.195, 6.636], [3.899, 4.184, 9.968], [7.464, 5.62, 9.655], [0.2, 9.507, 12.363], [5.585, 6.609, 8.151], [2.811, 0.039, 6.501], [3.787, 1.325, 10.699], [9.612, 7.793, 6.916], [8.996, 4.578, 7.792], [4.389, 8.449, 6.704], [5.712, 3.369, 8.004], [6.788, 6.285, 12.988], [4.28, 0.018, 24.216], [4.472, 9.963, 19.204], [5.752, 0.019, 22.831], [2.951, 0.188, 20.367], [2.987, 8.776, 24.588], [8.272, 7.017, 22.637], [7.774, 1.371, 16.845], [4.854, 4.801, 17.539], [3.067, 3.374, 20.628], [8.276, 3.518, 22.638], [7.393, 1.844, 20.937], [4.28, 3.519, 24.219], [6.864, 5.271, 23.123], [7.151, 6.794, 18.819], [5.771, 5.329, 19.254], [5.747, 7.02, 22.829], [0.181, 1.768, 24.639], [0.18, 8.77, 24.642], [8.821, 0.437, 15.58], [2.95, 2.66, 16.582], [1.262, 2.191, 17.562], [4.207, 1.853, 20.2], [6.961, 5.292, 20.992], [3.027, 0.02, 22.63], [5.428, 8.767, 24.644], [7.01, 3.79, 18.811], [9.532, 3.518, 24.219], [2.227, 6.355, 18.486], [1.614, 5.273, 23.117], [8.648, 2.139, 14.192], [2.164, 3.587, 18.893], [2.972, 5.676, 15.475], [1.617, 1.77, 23.116], [0.496, 7.022, 22.826], [9.601, 9.22, 16.455], [6.867, 1.769, 23.124], [0.765, 4.089, 16.838], [0.174, 1.269, 16.187], [8.569, 7.722, 17.312], [2.9, 4.829, 17.176], [5.752, 3.52, 22.832], [9.31, 8.24, 19.321], [1.616, 8.771, 23.114], [0.501, 0.02, 22.825], [0.179, 5.27, 24.642], [5.425, 5.27, 24.645], [6.997, 8.627, 20.923], [8.224, 3.555, 20.431], [9.53, 7.019, 24.219], [8.278, 0.013, 22.638], [1.731, 5.298, 20.985], [4.225, 5.033, 20.482], [9.782, 2.964, 19.173], [5.949, 8.677, 19.224], [3.025, 3.521, 22.635], [9.535, 0.016, 24.218], [8.238, 5.271, 24.592], [8.241, 1.771, 24.594], [6.444, 10.233, 12.584], [2.985, 5.275, 24.588], [9.634, 6.119, 17.674], [6.774, 8.942, 17.452], [6.866, 8.769, 23.122], [3.02, 7.028, 22.633], [0.5, 3.521, 22.826], [2.988, 1.772, 24.587], [4.277, 7.021, 24.217], [5.429, 1.769, 24.645], [8.367, 6.969, 20.535], [7.57, 10.058, 14.187], [8.238, 8.768, 24.595], [2.937, 6.825, 20.402], [1.73, 1.744, 21.045], [9.457, 0.268, 20.154], [5.332, 1.64, 17.748], [1.692, 3.567, 14.281], [0.385, 5.023, 19.064], [4.638, 7.216, 19.309], [8.514, 4.023, 16.467], [3.736, 3.35, 12.416], [3.514, 9.472, 11.654], [1.702, 8.955, 16.76], [3.607, 9.352, 14.587], [9.45, 5.327, 20.605], [5.559, 8.437, 12.912], [1.824, 0.501, 18.653], [5.338, 7.386, 15.424], [8.136, 6.824, 15.487], [8.845, 6.692, 13.401]]}, "structure_after_r2SCAN": {"cell_angstrom": [10.5, 10.5, 30.0], "elements": "O Si Si Si O O O Si O O O Si Si O Si O Si Si Si O Si O O Si O O O Si Si O O O O O Si O O Si O O Si O O O O Si O O Si O O O O Si O Si O O O Si Si O O Si O O O O O O O O Hf O O Hf O O O O Hf O O Hf Hf O Hf O O O Hf O Hf O O O O O Hf O Hf O O O Hf O O Hf O O Hf Hf O O Hf O O O O Hf Hf O O O O Hf O Hf O O Hf O O O Hf O O O Hf O Hf O O Hf O Ra Ra Ra Y O Ra O O Ra O O O O Ra O Y", "tags": "11100011111001000110111001011001110001011000001100101011000001110010000121212211121221122211111221212111221211112122221122111122221211222222112111111111111111111", "positions_angstrom": [[0.161, 5.221, 12.774], [10.063, 4.229, 11.686], [6.689, 6.995, 9.242], [1.159, 3.825, 6.144], [6.919, 7.622, 6.16], [6.469, 1.469, 6.381], [8.479, 4.574, 11.804], [7.412, 4.324, 10.61], [10.14, 0.273, 13.084], [8.033, 1.066, 11.602], [2.78, 0.92, 13.092], [8.874, 3.632, 6.469], [10.361, 4.846, 8.644], [5.342, 1.226, 12.972], [3.841, 4.795, 5.948], [1.033, 4.197, 7.73], [7.846, 0.888, 7.058], [8.279, 1.444, 9.962], [4.259, 10.244, 10.322], [4.77, 3.497, 5.549], [4.485, 4.418, 11.432], [9.838, 1.157, 9.883], [9.652, 8.337, 12.191], [8.081, 8.376, 7.043], [1.217, 0.791, 8.38], [6.022, 3.97, 11.297], [1.856, 8.238, 7.561], [2.98, 9.731, 13.167], [0.408, 0.014, 9.53], [8.982, 2.022, 6.763], [10.392, 9.069, 9.013], [4.386, 5.934, 12.001], [5.906, 7.476, 10.534], [2.408, 8.553, 20.558], [2.26, 1.358, 7.278], [3.602, 4.779, 7.547], [3.718, 9.927, 8.771], [9.223, 1.561, 12.744], [2.317, 4.683, 5.355], [7.9, 2.996, 9.831], [3.967, 1.683, 12.271], [7.567, 8.204, 8.603], [1.594, 2.268, 6.129], [10.159, 4.002, 5.518], [4.715, 6.122, 5.626], [6.066, 3.047, 6.432], [10.475, 4.277, 10.132], [5.851, 10.176, 10.56], [0.318, 7.854, 8.037], [0.245, 6.421, 8.81], [0.992, 10.094, 10.972], [8.157, 9.908, 6.502], [1.505, 9.015, 13.245], [4.162, 3.597, 8.489], [10.236, 2.661, 12.082], [5.663, 7.016, 12.055], [7.372, 3.883, 5.907], [3.384, 2.216, 8.09], [7.768, 0.681, 8.644], [3.17, 9.232, 7.395], [5.41, 7.195, 6.636], [3.878, 4.176, 9.961], [7.477, 5.64, 9.68], [0.266, 9.463, 12.302], [5.585, 6.609, 8.151], [2.811, 0.039, 6.501], [3.862, 1.318, 10.689], [9.612, 7.793, 6.916], [8.996, 4.578, 7.792], [4.389, 8.449, 6.704], [5.712, 3.369, 8.004], [6.85, 6.258, 12.787], [4.534, -0.158, 23.981], [4.701, 9.801, 18.971], [6.006, -0.157, 22.596], [3.148, 0.006, 20.075], [3.241, 8.6, 24.353], [8.526, 6.842, 22.402], [8.088, 1.116, 16.799], [5.094, 4.785, 17.237], [3.272, 3.183, 20.391], [8.53, 3.342, 22.403], [7.631, 1.675, 20.725], [4.534, 3.343, 23.984], [7.118, 5.096, 22.887], [7.391, 6.614, 18.569], [5.988, 5.173, 19.011], [6.001, 6.844, 22.594], [0.435, 1.592, 24.404], [0.434, 8.594, 24.406], [9.077, 0.294, 15.445], [3.16, 2.546, 16.366], [1.495, 1.997, 17.36], [4.398, 1.685, 19.909], [7.172, 5.133, 20.758], [3.281, -0.156, 22.395], [5.682, 8.592, 24.409], [7.183, 3.604, 18.592], [9.786, 3.342, 23.984], [2.455, 6.192, 18.297], [1.868, 5.097, 22.882], [8.689, 2.101, 14.126], [2.358, 3.419, 18.671], [3.016, 5.734, 15.396], [1.871, 1.595, 22.88], [0.75, 6.846, 22.591], [9.8, 9.02, 16.144], [7.121, 1.593, 22.889], [0.964, 3.926, 16.687], [0.371, 1.243, 15.897], [8.768, 7.583, 17.095], [3.119, 4.649, 16.955], [6.006, 3.344, 22.597], [9.51, 8.092, 19.1], [1.87, 8.595, 22.879], [0.755, -0.156, 22.59], [0.432, 5.094, 24.406], [5.679, 5.094, 24.41], [7.235, 8.473, 20.705], [8.43, 3.371, 20.181], [9.784, 6.844, 23.983], [8.532, -0.163, 22.403], [1.956, 5.119, 20.762], [4.443, 4.831, 20.216], [9.98, 2.81, 18.947], [6.174, 8.534, 19.019], [3.279, 3.345, 22.4], [9.789, -0.159, 23.983], [8.492, 5.096, 24.357], [8.495, 1.595, 24.358], [6.469, 10.178, 12.567], [3.239, 5.099, 24.353], [9.994, 6.09, 17.353], [6.936, 8.769, 17.228], [7.119, 8.593, 22.887], [3.274, 6.853, 22.397], [0.753, 3.346, 22.591], [3.242, 1.596, 24.352], [4.531, 6.845, 23.982], [5.682, 1.593, 24.409], [8.575, 6.81, 20.298], [7.688, 10.017, 14.055], [8.492, 8.593, 24.36], [3.168, 6.643, 20.184], [1.947, 1.563, 20.807], [9.746, 0.097, 19.995], [5.588, 1.481, 17.484], [1.629, 3.373, 14.19], [0.606, 4.878, 18.81], [4.894, 7.063, 19.171], [8.721, 3.825, 16.362], [3.771, 3.319, 12.414], [3.561, 9.445, 11.611], [1.848, 8.386, 16.507], [3.696, 9.3, 14.515], [9.65, 5.171, 20.326], [5.576, 8.396, 12.875], [2.006, 0.275, 18.399], [5.453, 7.212, 15.361], [8.184, 6.631, 15.342], [8.888, 6.642, 13.314]]}, "run_times": ["melt and quench of 2 cells with the learned potential PET-MAD, 64 runs (161 atoms): 4,298 to 8,013 s each on 4 vCPUs (AMD EPYC).", "r²SCAN relaxation, 128 runs (161 atoms): 317 to 2,439 s each on 16 vCPUs (AMD EPYC, Intel Xeon).", "HSE06 single point, 4 runs (161 atoms): 705 to 939 s each on 16 vCPUs (AMD EPYC, Intel Xeon)."]}